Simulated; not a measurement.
{"formula": "V0.375Ti0.625O2", "space_group": "Pmma", "property": "random alloy", "of": {"alloy": "V1-xTixO2", "x": 0.625}, "method": {"name": "r²SCAN+U (U = 1.4 eV on Ti and 1 eV on V) on a special quasirandom cell of 48 atoms, at 0 K and without the entropy of mixing; the gap is HSE06's without spin–orbit coupling, from that cell's highest filled level to its lowest empty one", "program": "The DFT code, and icet 4.0 for the arrangement", "known_error": "In our tests on seven magnetic oxides of Ti or V, HSE06's gap was 0.9 to 2.2 eV wider than the measured one."}, "notes": ["The gap is that of one small arrangement, whose outermost levels may lie on a few atoms, so it can differ in a larger cell.", "HSE06 can hold up the moments of an open d shell, and open a false gap in a compound that is really a metal, or make a real gap far too wide.", "r²SCAN+U can choose the wrong magnetic order for an end member, or give one to a crystal that really has none.", "In so small a cell the nearest of the shared sites are filled in an ordered way, and not at random.", "The distances are means over each shared site's 6 nearest atoms in the structure that is given, and leave out any bond that the cell has formed since.", "V is spread evenly over 2 kinds of site, though real atoms may prefer one.", "The formation energy is relative to Ti's fitted energy, V's fitted energy and O₂'s fitted energy.", "The TiO₂ on the hull lies 8 meV per atom below its usual form, which is in space group P4_2/mnm (COD 9001681).", "Our list of phases has no other structure of this formula, so none was compared."], "caution": "Some of these results are doubtful; see the notes after them.", "values": {"band_gap_eV": 2.19, "mixing_energy_meV_per_atom": 10.7, "interaction_parameter_eV_per_shared_site": 0.137, "formation_energy_eV_per_atom": -2.969, "net_spin_moment_μB_per_atom": 0.12, "mean_sizes_of_spin_moments_in_atomic_spheres_μB": {"V": 0.8}, "density_g_per_cm3": 4.38, "volume_Å3_per_atom": 10.23, "volume_above_vegards_law_percent": 0.0, "mean_lengths_of_the_given_structures_bonds_Å": {"V–O": 1.94, "Ti–O": 1.96}}, "structure": {"cell": {"a": 6.438, "b": 2.969, "c": 6.422}, "sites": [[{"V": 0.375, "Ti": 0.625}, "2e", 0.25, 0, 0.2485], [{"V": 0.375, "Ti": 0.625}, "2f", 0.25, 0.5, 0.7487], ["O", "2e", 0.25, 0, 0.5512], ["O", "2e", 0.25, 0, 0.9484], ["O", "4j", 0.0515, 0.5, 0.2499]], "relaxed_in": "r²SCAN+U", "starting_structure": "one between the relaxed VO2 and TiO2, both begun in the structure of VO2, which is a calculated one from the Materials Project"}, "ground_state": {"method": "r²SCAN+U", "program": "dft", "energy_above_hull_meV_per_atom": 17}, "notes_on_the_results": {"notes": ["The cell didn't keep the structure that is given, since the atoms of one kind of site moved 0.10 Å together, so its values are those of a distorted form.", "By a learned potential, TiO2 would distort in this structure and gain 1 meV per atom. Its energy and volume leave that out, while the alloy's cell was free to distort, so the mixing energy may be too low, and the departure from Vegard's law may be the distortion's.", "Among measured and predicted phases the hull is of TiO2 (I4_1/amd) and VO2 (Pbca), and lies 6 meV per atom below the end members in this structure, from which the mixing energy is taken.", "The cell's spins were started in the ferromagnetic order that was found for VO2, with its ions' orbitals filled as in the end members. No other start was tried, so a lower state may exist, and a real alloy's spins may be disordered. The mixing energy is taken from each end member's own lowest state, which for TiO2 has no moments.", "A U can give moments to a compound with one d electron that really has none, as it does the metal SrVO₃, and VO₂, whose ions really pair. An end member here has similarly small moments, so the alloy's values may share that doubt.", "The structure is the supercell's average, in VO2's symmetry, and the atoms lie up to 0.12 Å from its sites. A learned potential took the relaxation's first steps, and DFT finished it."]}, "run_times": {"this_property": ["r²SCAN+U single point, 29 runs: from 2 s (6 atoms, 300 k-points, light settings) to 67 s (24 atoms, 100 k-points, spin-polarised, light settings) on 4 vCPUs, summing to 11 min.", "r²SCAN+U single point, 8 runs (spin-polarised): from 7 s (24 atoms, 80 k-points, light settings) to 4.9 min (48 atoms, 84 k-points) on 16 vCPUs (AMD EPYC), summing to 6.8 min.", "r²SCAN+U search for the lowest filling of the orbitals, 2 runs (spin-polarised, light settings): 24 s (24 atoms, 18 k-points) and 33 s (6 atoms, 54 k-points) on 4 vCPUs (AMD EPYC).", "r²SCAN+U relaxation, 4 runs: from 16 s (6 atoms, 648 k-points, 6 steps) to 89 s (24 atoms, 30 k-points, 6 steps) on 4 vCPUs (AMD EPYC), summing to 2.5 min.", "r²SCAN+U relaxation, 6 runs: from 13 s (24 atoms, 36 k-points, 5 steps) to 8.4 min (48 atoms, 50 k-points, spin-polarised, 4 steps) on 16 vCPUs (AMD EPYC), summing to 14 min.", "r²SCAN+U single point with band energies, 4 runs (spin-polarised): from 15 s (12 atoms, 330 k-points, bands at 197 k-points) to 20 min (48 atoms, 84 k-points, bands at 149 k-points) on 16 vCPUs, summing to 26 min.", "r²SCAN+U single point with band energies, 3 runs: from 6 s (6 atoms, 576 k-points, bands at 13 k-points) to 56 s (12 atoms, 330 k-points, bands at 7 k-points, spin-polarised) on 4 vCPUs (AMD EPYC), summing to 71 s.", "The learned potential PET-MAD, first guess at the structure, which DFT may not use (24 atoms): 10 s on 4 vCPUs (Intel Xeon).", "The learned potential PET-OMat, relaxations of the shaken end members, with the choice of their supercell (48 atoms): 24 s on 4 vCPUs (Intel Xeon).", "icet and the learned potential PET-OMat, search for a special quasirandom structure, and its relaxation to start DFT from (48 atoms): 21 s on 4 vCPUs (Intel Xeon).", "r²SCAN+U relaxation, unconverged, 2 runs (48 atoms, 50 k-points, spin-polarised, 6 steps): 11 to 13 min each on 16 vCPUs (AMD EPYC).", "HSE06 single point with band energies (48 atoms, 16 k-points, bands at 4 k-points, spin-polarised): 18 min on 32 vCPUs (AMD EPYC).", "Together these used 30 vCPU-hours.", "Its runs, timed or not, include those on its pure end members."]}}